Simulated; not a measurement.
{"property": "core-level binding energies and their shifts (XPS)", "surface": "hydroxylated α-Al₂O₃(0001), with 15.3 bridging OH per nm²", "species": "Zr(NMe2)4 (tetrakis(dimethylamido)zirconium), adsorbed whole. Its Zr is bonded to 1 O of the surface. It accepts 3 hydrogen bonds.", "structure_from": "r²SCAN+rVV10 in our DFT code relaxed it, after a search with a learned potential. It's the lowest structure found in which the adsorbate stays whole, and its reactions, which may lead lower, weren't searched for. In that functional it lies at -1.51 eV from the clean slab and the free adsorbate.", "series": ["Core levels after adsorption of compounds of Zr on hydroxylated α-Al₂O₃(0001), with 15.3 bridging OH per nm², changing the ligands", "Core levels after adsorption of the compounds M(NMe2)4 on hydroxylated α-Al₂O₃(0001), with 15.3 bridging OH per nm², changing the central atom M", "Core levels after adsorption of Zr(NMe2)4 on hydroxylated crystalline oxides, changing the oxide", "Core levels after adsorption of Zr(NMe2)4 on the metals, nitrides and oxides that meet in selective deposition, changing the surface", "Core levels after adsorption of Zr(NMe2)4 on α-Al₂O₃(0001), changing how the surface is ended"], "slab": "The slab was cut from the bulk crystal, with 4 Al–O₃–Al layers, of which the lowest is held. Each outer Al was replaced by three H. Its back is bare and relaxed. Here its cell has 49 Al, 84 O, 45 H, Zr, 8 C and 4 N in all, on 1.37 nm², which makes 0.73 of the added species per nm².", "definition": "A binding energy is the energy that takes one electron out of that atom's core shell, with the other electrons relaxed and the nuclei held, as in the main line of an X-ray photoelectron spectrum (XPS). It counts from the clean face's vacuum level, with the substrate's own lines held where they are on the clean face, as spectra are aligned in practice. A measured spectrum counts from the sample's Fermi level, and so lies several eV lower, so it's the distances between the lines here, the substrate's included, that compare with one. A shift is this line less the other, so that a positive one is a higher binding energy. Its initial-state part is the change in the depth of the shell's Kohn–Sham level without a hole, and its final-state part is the rest, which is negative where the hole is better screened. Satellites, multiplets and vibrations are left out.", "method": "Plane-wave PAW DFT in VASP 6.6.1, in r²SCAN, HSE06 and PBEsol, all on that one structure, with a cutoff of 450 eV, real-space projectors, Gaussian smearing of 0.05 eV, the Γ point, and the Coulomb kernel cut off across the vacuum. The PAW files are Al_GW, O, H, Zr_sv, C and N_GW. Each energy is the difference of two self-consistent total energies, with and without the hole (ΔSCF). The hole is spherical and has no spin, and the rest of the core is frozen. The runs have no spin. The electron leaves the slab. Our own classical correction turns the thin slab, with a hole in every cell, into a thick solid with one hole. It treats the hole as a charge in a layered dielectric (after Komsa and Pasquarello, Phys. Rev. Lett. 110, 095505, 2013), whose permittivity is the slab's own answer to a field in r²SCAN. With a hole the bands' fillings are held, with few or no empty bands, so VASP's warnings of too few bands and of their order are expected. The energy is minimised until a step gains under 3 meV, or for at most 16 steps (twice, if those still gain over 30), in PBEsol from the ground state's orbitals, and then in each other functional from the last one's. That aims at the state which grows out of the ground state, though where the hole pulls an empty level down, electrons can drift into it. Charges are Bader's, from critic2, and count the hole's own. They're only a rough guide to a shift, since a hole makes its atom's basin swell, and the border between two atoms of one element moves easily. So a species' gain of Bader electrons overstates what the hole draws from the slab, most of all where its atom is bonded to the surface. A bond here is a distance within about 0.4 Å of the sum of two covalent radii.", "scale": "The calculation gives only differences, so each functional is made to match one measured line of each element, which no shift depends on: Zr 3d5/2 at 178.8 eV from the Fermi level in zirconium (as given by the X-Ray Data Booklet), with HSE06 made to match r²SCAN on ZrCl4 gas instead; N 1s at 405.52 eV in NH3 gas (as given by Jana and Herbert, 2023); C 1s at 290.84 eV in CH4 gas (as given by Wang and Chong, 2025); O 1s at 539.9 eV in H2O gas (as given by Ozaki et al., 2016); Al 2p3/2 at 72.7 eV from the Fermi level in aluminium (as given by Preobrajenski et al., 2021), with HSE06 made to match r²SCAN on AlCl3 gas instead. ", "known_errors": "Our lab check was on OH, water and small molecules on oxides, half of them on TiO₂. r²SCAN missed 14 measured shifts between two lines of one element in one sample by 0.30 eV on average, or 11% of their mean size (HSE06 by 0.31 eV and PBEsol by 0.29 eV), and by 1.1 at most, and had the right sign in 14 of the 14 of 0.2 eV or more. It missed 4 distances between lines of unlike elements by 0.34 eV on average, or 0.16% (HSE06 by 0.26 eV and PBEsol by 0.53 eV), and by 0.5 at most. That met our own marks. It had no case like this one, with such a species on this sort of substrate, so these values' errors may be larger. A transition metal's own line in a compound is less sure: r²SCAN missed 6 measured shifts of Ti, Cr, Fe and Co between gases by 0.45 eV on average, or 18% (HSE06 by 0.30 eV). The scale of Zr and Al is set in a metallic crystal, and carries over to other materials less well. On such scales r²SCAN's binding energies of gases were off from measurements by -0.1 to +0.1 eV for Sn, -1.2 to -0.3 eV for Ti, -1.1 to -0.3 eV for Cr, +0.3 to +0.4 eV for Fe and +0.2 to +0.9 eV for Co (at most 0.3%), and no other element was tested. A distance between such a line and another element's has that error too, and shifts between like compounds should be surer. On the molecules by which we chose the PAW files, r²SCAN's shifts differed on average from those of all-electron PySCF, whose whole core relaxes, by 0.05 eV for Zr (2%; 4 molecules; 0.05 eV in the final-state part alone), 0.04 eV for N (1%; 8 molecules; 0.02 eV in the final-state part alone), 0.05 eV for C (1%; 10 molecules; 0.03 eV in the final-state part alone), 0.03 eV for O (2%; 8 molecules; 0.05 eV in the final-state part alone) and 0.15 eV for Al (6%; 6 molecules; 0.09 eV in the final-state part alone). In tests on a few insulators and semiconductors, a line moved by 0.03 eV on average and 0.16 at most with the holes twice as far apart, at the same coverage (21 holes, in PBEsol); by 0.03 eV on average and 0.10 at most with a thicker slab (9 holes, in PBEsol); by 0.01 eV on average and 0.08 at most with a finer k-mesh (15 holes, in PBEsol); by 0.03 eV on average and 0.13 at most with a cutoff of 600 eV and exact projectors (9 holes, in r²SCAN). Between our thin slabs of one compound, the distance of the substrate's own lines from each other varies by up to about 0.4 eV (0.7 in SrTiO₃). No shift of a surface species from a free molecule was checked against measurements, and such a one also has the error of the face's vacuum level. The lines are for this coverage, and include the field of the species in the other cells. In three PBEsol tests outside metals, a quarter of the coverage moved a line by 0.14 to 0.37 eV, or 14 to 27% of the species' change to the vacuum level. A line also depends on its structure: bonds 0.02 Å shorter moved one molecule's Hf 4f by 0.22 eV.", "substrate": {"about": "Its own lines are of a hole on one atom near the clean slab's middle, which is only 4 Å under its outermost atoms, moved by their initial-state shifts to the mean of that element's atoms there.", "binding_energy_eV": {"Al 2p3/2": {"r²SCAN": 77.52, "HSE06": 77.42, "PBEsol": 77.28}, "O 1s": {"r²SCAN": 534.24, "HSE06": 534.16, "PBEsol": 534.34}}, "standard_deviation_of_those_atoms'_levels_in_r²SCAN_eV": {"Al": 0.13, "O": 0.04}, "electronic_permittivity_in_the_slab's_middle_in_r²SCAN": 3.1, "change_of_the_vacuum_level_from_the_clean_face's_in_r²SCAN_eV": 0.31}, "lines": [{"line": "Zr 3d5/2", "atom": "Zr1", "which_is": "Zr in Zr(NMe2)4, bonded to 4 N, and to O of the surface", "atoms_like_it_with_itself": 1, "bond_lengths_ang": {"N": [2.09, 2.11, 2.11, 2.13], "surface O": [2.49]}, "height_over_the_clean_face's_outermost_heavy_atom_ang": 2.6, "binding_energy_eV": {"r²SCAN": 184.8, "HSE06": 184.82, "PBEsol": 184.5}, "shifts": [{"from": "free Zr(NMe2)4's Zr bonded to 4 N", "eV": {"r²SCAN": -0.42, "HSE06": -0.4, "PBEsol": -0.43}, "initial-state_part_in_r²SCAN_eV": 0.38, "final-state_part_in_r²SCAN_eV": -0.8}], "in_r²SCAN": {"bader_charge_without_and_with_the_hole_e": [2.41, 2.31], "species'_gain_of_bader_electrons_with_the_hole": 0.15, "correction_for_the_hole's_images_already_included_eV": 2.65}}, {"line": "N 1s", "atom": "N2", "which_is": "N in Zr(NMe2)4, bonded to 2 C and Zr", "atoms_like_it_with_itself": 1, "bond_lengths_ang": {"C": [1.44, 1.45], "Zr": [2.09]}, "height_over_the_clean_face's_outermost_heavy_atom_ang": 4.7, "binding_energy_eV": {"r²SCAN": 401.5, "HSE06": 401.5, "PBEsol": 401.69}, "shifts": [{"from": "free Zr(NMe2)4's N bonded to 2 C and Zr", "eV": {"r²SCAN": -1.35, "HSE06": -1.38, "PBEsol": -1.32}, "initial-state_part_in_r²SCAN_eV": -0.62, "final-state_part_in_r²SCAN_eV": -0.73}], "in_r²SCAN": {"bader_charge_without_and_with_the_hole_e": [-1.29, -1.21], "species'_gain_of_bader_electrons_with_the_hole": 0.12, "correction_for_the_hole's_images_already_included_eV": 2.78}}, {"line": "N 1s", "atom": "N3", "which_is": "N in Zr(NMe2)4, bonded to 2 C and Zr", "atoms_like_it_with_itself": 3, "bond_lengths_ang": {"C": [1.45, 1.45], "Zr": [2.11]}, "hydrogen_bonds": ["accepted from O, 1.79 Å from the H"], "height_over_the_clean_face's_outermost_heavy_atom_ang": 2.6, "binding_energy_eV": {"r²SCAN": 401.93, "HSE06": 401.96, "PBEsol": 402.11}, "shifts": [{"from": "free Zr(NMe2)4's N bonded to 2 C and Zr", "eV": {"r²SCAN": -0.92, "HSE06": -0.91, "PBEsol": -0.9}, "initial-state_part_in_r²SCAN_eV": -0.17, "final-state_part_in_r²SCAN_eV": -0.75}], "in_r²SCAN": {"bader_charge_without_and_with_the_hole_e": [-1.28, -1.21], "species'_gain_of_bader_electrons_with_the_hole": 0.11, "range_of_the_like_atoms'_initial-state_shifts_from_this_one_eV": [-0.04, 0.25], "correction_for_the_hole's_images_already_included_eV": 2.62}}, {"line": "C 1s", "atom": "C4", "which_is": "C in Zr(NMe2)4, bonded to 3 H and N", "atoms_like_it_with_itself": 8, "bond_lengths_ang": {"H": [1.09, 1.1, 1.1], "N": [1.45]}, "height_over_the_clean_face's_outermost_heavy_atom_ang": 2.8, "binding_energy_eV": {"r²SCAN": 289.68, "HSE06": 289.69, "PBEsol": 289.66}, "shifts": [{"from": "free Zr(NMe2)4's C bonded to 3 H and N (the mean of 8 such atoms, at 290.89 eV in r²SCAN, which lie from 290.81 to 290.98)", "eV": {"r²SCAN": -1.21, "HSE06": -1.23, "PBEsol": -1.21}, "initial-state_part_in_r²SCAN_eV": -0.31, "final-state_part_in_r²SCAN_eV": -0.9}], "in_r²SCAN": {"bader_charge_without_and_with_the_hole_e": [0.34, -0.77], "species'_gain_of_bader_electrons_with_the_hole": 0.09, "range_of_the_like_atoms'_initial-state_shifts_from_this_one_eV": [-0.28, 0.28], "correction_for_the_hole's_images_already_included_eV": 2.61}}, {"line": "O 1s", "atom": "O5", "which_is": "surface O bonded to H and 2 Al, and to Zr of the species", "atoms_like_it_with_itself": 1, "bond_lengths_ang": {"H": [0.98], "Al": [1.87, 2.08], "species Zr": [2.49]}, "hydrogen_bonds": ["donated to O, 1.82 Å from the H"], "height_over_the_clean_face's_outermost_heavy_atom_ang": 0.1, "binding_energy_eV": {"r²SCAN": 535.71, "HSE06": 535.68, "PBEsol": 535.66}, "shifts": [{"from": "the substrate's own line", "eV": {"r²SCAN": 1.47, "HSE06": 1.52, "PBEsol": 1.31}, "initial-state_part_in_r²SCAN_eV": 1.21, "final-state_part_in_r²SCAN_eV": 0.26}], "in_r²SCAN": {"bader_charge_without_and_with_the_hole_e": [-1.48, -0.92], "correction_for_the_hole's_images_already_included_eV": 2.41}}], "agreement_of_the_functionals": {"shifts_whose_sign_they_agree_on": 5, "shifts_whose_sign_they_disagree_on": 0, "their_mean_span": "0.06 eV, or 6% of the shifts' mean size"}, "clean_face's_top_atoms'_binding_energies_in_r²SCAN_eV": ["O bonded to H and 2 Al, 0.0 Å deep: 535.89", "O bonded to 4 Al, 2.2 Å deep: 534.48"], "structure": {"about": "In Å, with z along the outward normal. The atoms with lines are numbered, and the rest of the species and the slab's nearest atoms follow.", "cell_ang": [[12.576, 0.0, 0.0], [-6.288, 10.891, 0.0], [0.0, 0.0, 24.0]], "atoms": ["Zr1 0.00 0.00 0.00", "N2 -0.09 0.08 2.09", "N3 2.08 0.39 -0.01", "C4 3.06 -0.67 0.18", "O5 -0.14 -0.06 -2.48", "C -0.97 2.94 0.32", "N -1.40 1.60 -0.04", "C -2.82 1.41 0.26", "H -1.67 3.69 -0.08", "H -0.92 3.11 1.41", "H 0.02 3.14 -0.10", "H -3.04 1.41 1.34", "H -3.17 0.46 -0.15", "H -3.41 2.22 -0.19", "C 2.55 1.61 0.61", "H 3.29 -0.84 1.24", "H 2.70 -1.61 -0.26", "H 4.00 -0.41 -0.33", "H 1.90 2.46 0.36", "H 3.56 1.87 0.26", "H 2.59 1.53 1.71", "C -0.82 0.83 3.08", "C 0.75 -0.89 2.75", "H -1.47 1.57 2.62", "H -0.15 1.36 3.77", "H -1.46 0.17 3.70", "H 1.30 -1.50 2.03", "H 1.49 -0.42 3.41", "H 0.16 -1.59 3.37", "C -1.97 -2.22 0.63", "N -0.68 -2.00 -0.01", "C 0.16 -3.17 0.17", "H -2.64 -1.37 0.48", "H -2.47 -3.10 0.20", "H -1.87 -2.39 1.71", "H 1.11 -3.04 -0.35", "H 0.34 -3.40 1.23", "H -0.32 -4.05 -0.29", "H -0.93 0.48 -2.63", "H -0.97 -2.27 -1.72", "H -1.75 2.02 -1.75", "H 2.47 0.59 -1.74", "Al 1.01 0.98 -3.54", "H -0.76 4.20 -1.81", "Al 0.05 -1.65 -3.82", "H -4.42 1.16 -1.78", "H 3.72 2.66 -1.79", "H -3.37 -3.54 -1.80", "H 4.69 -2.01 -1.82", "H 1.12 -5.10 -1.80", "H -2.54 0.13 -2.57", "H 2.19 -1.51 -2.64", "O 1.44 -2.13 -2.63", "H -1.41 -4.64 -2.59", "O 0.56 2.49 -2.63", "O -3.14 -0.63 -2.59", "O 4.30 -1.73 -2.65", "O -1.12 -2.55 -2.66", "O 1.21 -0.49 -4.77", "O 0.73 -4.82 -2.64", "O 2.52 0.50 -2.71", "O -0.42 1.43 -4.77"]}, "run_times": ["the ground state of a slab in VASP, in PBEsol and then r²SCAN and then HSE06, with its answer to a field (191 atoms): 2,708 s on 16 vCPUs (AMD EPYC).", "a core hole of a slab in VASP, in PBEsol and then r²SCAN and then HSE06, 5 runs (191 atoms): 1,175 to 2,003 s each on 16 vCPUs (AMD EPYC, Intel Xeon)."]}